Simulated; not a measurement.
{"formula": "Sc4TiCo5", "space_group": "P4/mmm", "property": "Bader charges", "method": {"name": "r²SCAN, with Bader's analysis of the density", "program": "our DFT code", "known_error": "In our tests on over 100 crystals, our DFT code's and VASP's mean charges of an element differed by 0.01 e in the median, and by about 0.3 e at most, in perchlorates, where our DFT code's match a calculation with all the electrons."}, "notes": ["Sites are numbered by element in the order of the structure's list, and are given only where an element's atoms differ by 0.05 e or more.", "A Bader charge is not an oxidation state: in a salt it's usually smaller, and in an alloy it also counts how the atoms share the space.", "Our own script averages the atoms' charges, and gives any maximum of the density on a bond between two like atoms of a non-metal or metalloid to those atoms.", "Electrons between the atoms, as in an electride, count as an atom's unless the density has a maximum there.", "The remaining notes are on the crystal's structure and ground state.", "r²SCAN puts the magnetic metals Cr, Fe and Co too low in energy beside many of their compounds, so one that has been made can seem unstable, most of all where that element is among its competing phases.", "r²SCAN can give a metal moments that are too large, or that the real one lacks, and can choose the wrong order."], "structure": {"cell": {"a": 3.098, "c": 15.629}, "sites": [["Sc", "2g", 0, 0, 0.1973], ["Sc", "2g", 0, 0, 0.3989], ["Ti", "1a", 0, 0, 0], ["Co", "1d", 0.5, 0.5, 0.5], ["Co", "2h", 0.5, 0.5, 0.0885], ["Co", "2h", 0.5, 0.5, 0.2961]], "relaxed_in": "r²SCAN", "starting_structure": "a calculated one from the Open Quantum Materials Database"}, "values": {"mean_charges_e": {"Sc": 1.42, "Ti": 1.3, "Co": -1.4}, "charges_of_unlike_sites_e": {"Co1": -1.43, "Co2": -1.33, "Co3": -1.46}, "mean_basin_volumes_Å3": {"Sc": 10.7, "Ti": 10.3, "Co": 19.4}}, "ground_state": {"method": "r²SCAN", "program": "our DFT code", "energy_above_hull_meV_per_atom": 6, "magnetic_order": "ferrimagnetic"}, "run_times": {"this_property": ["Our DFT code, r²SCAN single point with Bader charges (10 atoms, 576 k-points, spin-polarised): 2.0 min on 4 vCPUs (AMD EPYC)."]}}